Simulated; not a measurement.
{"formula": "ScInTe3", "space_group": "Cmc2_1", "property": "spin–orbit splittings at the band edges", "method": {"name": "r²SCAN with spin–orbit coupling", "program": "dft", "known_error": "In our tests on 11 semiconductors with no atom heavier than tellurium, r²SCAN's split-off energies were typically 5% under the measured ones (in Carrier and Wei, arXiv:cond-mat/0403409), while its gaps are usually too narrow, and its spin splittings have had only one test against measurement (Sakano et al., arXiv:1205.3005)."}, "notes": ["The bands, and so the gap, were made self-consistent with spin–orbit coupling, with no atom moved.", "Coordinates of k are in the reciprocal axes of the conventional cell.", "The remaining notes are on the crystal's structure and ground state.", "Without spin–orbit coupling, a narrow gap in r²SCAN+rVV10 of a compound of Sb, Te, Hg or Tl can be too wide as well as too narrow.", "With spin–orbit coupling a gap in r²SCAN+rVV10 is usually too narrow, so it needn't be nearer the real one than the gap without."], "caution": "Some of these results are doubtful; see the notes after them.", "structure": {"cell": {"a": 4.281, "b": 21.829, "c": 7.065}, "sites": [["Sc", "4a", 0, 0.1675, 0], ["In", "4a", 0, 0.3808, 0.0805], ["Te", "4a", 0, 0.0582, 0.7543], ["Te", "4a", 0, 0.2683, 0.2817], ["Te", "4a", 0, 0.3965, 0.6951]], "relaxed_in": "r²SCAN+rVV10", "starting_structure": "a calculated one from the Alexandria database"}, "values": {"r²SCAN_gap_without_the_coupling_eV": 0.76, "r²SCAN_gap_with_the_coupling_eV": 0.5, "valence_top_at": "Γ", "conduction_bottom_at": "near k = (0.5, 0, 0.49)", "valence_spin_splitting_meV": 0, "valence_spin_splitting_coefficient_α_eV_Å": 0.14, "conduction_spin_splitting_meV": 6, "conduction_spin_splitting_coefficient_α_eV_Å": 0.35}, "ground_state": {"method": "r²SCAN+rVV10", "program": "dft", "energy_above_hull_meV_per_atom": 14, "magnetic_order": "none"}, "notes_on_the_results": {"notes": ["r²SCAN's gap with the coupling, 0.50 eV, is well under HSE06's with spin–orbit coupling, 0.86, which can make the spin splittings many times too large.", "Without the coupling, the valence edge at Γ has three levels within 279 meV. With it, the second pair of levels there lies 172 meV lower than the first, and the third 821 meV lower. The closest fit to one threefold level has a split-off energy of 702 meV. That doesn't count as a value, since without the coupling another level lies 496 meV lower, and the coupling here may be strong enough to mingle the two.", "Without the coupling, the conduction edge isn't a threefold level that lies clear of the other bands, so it gets no split-off energy.", "Spins at the valence edge: the band's two branches lie within 1 meV of each other. Near Γ they part by 2αk, with a linear coefficient α of 0.14 eV Å along [1 0 0], 0.07 along [0 1 0], and next to nothing at right angles to both. The two branches carry next to no spin. What they have is about 10% of a full spin, and its share on one axis, 82%, doesn't count.", "Spins at the conduction edge: the band's two branches lie 6.0 meV apart. The edge lies 0.144 Å⁻¹ from the zone-boundary point k = (0.5, 0.5, 0.5), where time reversal makes them meet, and 1.9 meV lower than the band there. Near that point they part by 2αk, with a linear coefficient α of 0.35 eV Å along [0 0 1] and next to nothing across it. The spins keep mostly to one axis, along [0 0 1]. Their component along it makes up 100% of their squared length, with each direction of k weighted by its splitting squared."]}, "run_times": {"this_property": ["r²SCAN single point, 2 runs (10 atoms): 16 s (36 k-points) and 44 s (120 k-points) on 4 vCPUs (Intel Xeon).", "r²SCAN single point with band energies, 2 runs (10 atoms, 60 k-points): 15 s (bands at 16 k-points) and 19 s (bands at 103 k-points) on 16 vCPUs (Intel Xeon).", "r²SCAN+SOC single point with band energies (10 atoms, 60 k-points, with a search for the band edges): 3.9 min on 16 vCPUs (AMD EPYC).", "Together these used 76 vCPU-minutes."]}}